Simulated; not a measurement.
{"formula": "La2MgZrO6", "space_group": "R-3", "property": "band gap under pressure", "method": {"name": "r²SCAN, from cells of slightly less and more volume with the shape and atoms relaxed, at 0 K", "program": "dft", "known_error": "In our tests of r²SCAN on nine mostly stiff crystals without moments, the gap's dE/d ln V was on average 1.0 eV from the measured one and its dE/dP 7 meV per GPa, though a soft crystal's error per GPa can be many times that."}, "notes": ["The remaining notes are on the crystal's structure and ground state.", "The gap in r²SCAN is typically 20 to 30% too narrow, by our tests."], "caution": "Some of these results are doubtful; see the notes after them.", "values": {"gap_slope_with_pressure_meV_per_GPa": 4.7, "gap_slope_with_log_volume_eV": -0.69, "least_direct_gap_slope_with_log_volume_eV": -0.61, "hydrostatic_bulk_modulus_GPa": 148}, "structure": {"cell": {"a": 5.752, "c": 13.805}, "sites": [["La", "6c", 0, 0, 0.2471], ["Mg", "3a", 0, 0, 0], ["Zr", "3b", 0, 0, 0.5], ["O", "18f", 0.0011, 0.4125, 0.7503]], "relaxed_in": "r²SCAN", "starting_structure": "a calculated one from the Alexandria database"}, "ground_state": {"method": "r²SCAN", "program": "dft", "energy_above_hull_meV_per_atom": 24, "band_gap_eV": 4.76, "magnetic_order": "none"}, "notes_on_the_results": {"notes": ["With 2% less and more volume (steps of 0.02 in ln V), and the shape and atoms relaxed, the pressure changes by +3.09 and −2.81 GPa, which is a bulk modulus of 148 GPa. Each 1% of volume changes a by 0.28% and c by 0.44%.", "The r²SCAN gap changes by +13 meV when squeezed and by −14 meV when stretched, so dE/d ln V is −0.69 eV and dE/dP is 4.7 meV per GPa.", "The least direct gap changes by +11 meV when squeezed and by −14 meV when stretched, so its dE/d ln V is −0.61 eV and its dE/dP is 4.2 meV per GPa.", "A small strain leads to a lower energy, so the structure may be unstable, and these results are for it with its symmetry kept.", "A slope of under 1 eV in the volume is within the method's error, so even its sign is unsure.", "The remaining notes are on the crystal's structure and ground state.", "Another structure of this formula, one from Alexandria in space group P2_1/c, lies 20 meV per atom below the crystal."]}, "run_times": {"this_property": ["r²SCAN relaxation in a fixed cell, 5 runs (10 atoms, 7×7×7 k-mesh): from 5 s (2 steps) to 9 s (1 step) on 16 vCPUs, summing to 36 s.", "r²SCAN single point with band energies, 3 runs (10 atoms, 4×4×4 k-mesh, bands at 44 k-points): 11 to 12 s each on 4 vCPUs (Intel Xeon), summing to 35 s.", "Together these used 12 vCPU-minutes."]}}